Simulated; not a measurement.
{"formula": "K3LiPtO4", "space_group": "C2/c", "property": "relaxed structure and formation energy", "method": {"name": "r²SCAN", "program": "our DFT code", "known_error": "On oxides and halides in our tests, it missed measured formation enthalpies by 0.07 eV per atom and volumes by 1% on average. Its competing phases and elements may have used any of our builds. Put on one zero, their energies agreed within 0.13 meV per atom in nine of ten, but about one magnetic run in fifty ended in another state."}, "notes": ["A learned potential took the relaxation's first steps, and DFT finished it. No distortion of lower symmetry was looked for, except any that an order of spins or orbitals brings, so the crystal may be unstable against one.", "The values with spin–orbit coupling rest on a further run, with no atom moved and the spins started along c. All the others leave it out. In our tests on six compounds, our DFT code and VASP differed by 0.01 eV per atom on average in the coupling's effect on the formation energy.", "The hull is built from a list of measured and predicted phases of these elements, in the same method. Most of those were relaxed by a learned potential and then loosely by DFT, which in a few left the potential's cell as it was.", "In our tests the cohesive energies of 22 transition metals missed by 0.4 eV per atom on average, and a compound carries its elements' errors in proportion.", "A label such as K1 counts that element's sites, in the structure's order.", "The formation energy is relative to bcc K, bcc Li, fcc Pt and O₂ molecules.", "Our list of phases has no other structure of this formula, so none was compared.", "The magnetic orders were compared without spin–orbit coupling, which is strong on Pt, and can change which is lowest.", "r²SCAN can choose the wrong magnetic order, or give one to a crystal that really has none."], "caution": "Some of these results are doubtful; see the notes after them.", "values": {"formation_energy_eV_per_atom": -1.394, "energy_above_hull_meV_per_atom": 0, "cohesive_energy_eV_per_atom": 3.75, "band_gap_eV": 0.31, "gap_is_direct": true, "least_direct_gap_eV": 0.31, "density_g_per_cm3": 4.37, "volume_Å3_per_atom": 16.17, "magnetic_order": "antiferromagnetic", "kind_of_order_is_decided_in_this_method": true, "net_moment_μB_per_formula_unit": 0.0, "formation_energy_with_spin_orbit_eV_per_atom": -1.406, "band_gap_with_spin_orbit_eV": 0.39, "dimensions_of_bonding": 3, "is_polar": false, "nearest_neighbours_Å": {"Li–O": 1.88, "Pt–O": 1.89, "K–O": 2.62}, "neighbours": {"K1": "6 O (2 at 2.79, 2 at 2.89 and 2 at 2.90 Å)", "K2": "6 O at 2.62 to 3.19 Å and 1 Li at 3.10 Å [1 more O at 3.52 Å]", "Li": "4 O (2 at 1.88 and 2 at 1.93 Å) [LiO₄, with angles of 91, 115, 121 and 126°]", "Pt": "4 O (2 at 1.89 and 2 at 1.99 Å) [PtO₄ square]", "O1": "1 Pt at 1.89 Å, 1 Li at 1.93 Å and 4 K at 2.70 to 2.89 Å", "O2": "1 Li at 1.88 Å, 1 Pt at 1.99 Å and 5 K at 2.62 to 3.19 Å"}, "shortest_distances_of_other_pairs_Å": {"Li–Pt": 2.72, "K–Li": 3.07, "K–Pt": 3.3, "K–K": 3.42}, "lowest_mixture_of_other_formulas": [{"formula": "K4PtO4", "space_group": "C2/m", "share_of_atoms": 0.5, "formation_energy_eV_per_atom": -1.273, "structure_is_by_analogy": true}, {"formula": "K2Li2PtO4", "space_group": "C2/m", "share_of_atoms": 0.5, "formation_energy_eV_per_atom": -1.495, "structure_is_from": "Alexandria"}], "energy_above_that_mixture_meV_per_atom": -10}, "structure": {"cell": {"a": 10.662, "b": 9.626, "c": 5.852, "beta": 104.22}, "sites": [["K", "4e", 0, 0.092, 0.25], ["K", "8f", 0.1595, 0.4073, 0.4837], ["Li", "4e", 0, 0.7728, 0.25], ["Pt", "4c", 0.25, 0.25, 0], ["O", "8f", 0.0909, 0.3262, 0.0272], ["O", "8f", 0.1541, 0.139, 0.7258]], "relaxed_in": "r²SCAN", "before_relaxation": {"source": "a calculated one from the Open Quantum Materials Database", "space_group": "C2/c", "cell": {"a": 10.689, "b": 9.57, "c": 5.838, "beta": 104.33}, "sites": [["K", "4e", 0, 0.0965, 0.25], ["K", "8f", 0.156, 0.4106, 0.48], ["Li", "4e", 0, 0.7695, 0.25], ["Pt", "4c", 0.25, 0.25, 0], ["O", "8f", 0.0854, 0.3258, 0.0322], ["O", "8f", 0.1557, 0.1333, 0.7363]]}}, "notes_on_the_results": {"notes": ["Through its 4 O, Li shares edges with 2 Pt. Through its 4 O, Pt shares edges with 2 Li. That count leaves out K.", "The relaxed crystal is itself among the listed phases, one from OQMD.", "The band gap is direct, at the zone-boundary point k = (0.5, 0.5, −0.5). The conduction bands are as low at the zone-boundary point k = (0, 0, 0.5), to within 0.01 eV. Here k is in the reciprocal axes of the conventional cell.", "Spin–orbit coupling changes the gap by at most a third, and on average narrows the direct gaps by under a third of the least one, so the bands are taken not to be inverted by it.", "Without a U, the gap in r²SCAN of a compound with moments on an open d shell can be several times too narrow."]}, "run_times": {"relaxation_and_ground_state": ["The learned potential PET-MAD, first guess at the structure, which DFT may not use (18 atoms): 16 s on 4 vCPUs (AMD EPYC).", "Our DFT code, r²SCAN single point, 3 runs (spin-polarised): from 9 s (18 atoms, 36 k-points) to 19 s (36 atoms, 32 k-points, light settings) on 16 vCPUs, summing to 42 s.", "Our DFT code, r²SCAN single point, 12 runs: from 7 s (18 atoms, 48 k-points, light settings) to 71 s (36 atoms, 30 k-points, spin-polarised, light settings) on 4 vCPUs, summing to 5.3 min.", "Our DFT code, r²SCAN single point (36 atoms, 32 k-points, spin-polarised, light settings): 3 s on one H100 GPU.", "Our DFT code, r²SCAN relaxation (18 atoms, 144 k-points, spin-polarised, 11 steps): 56 s on 16 vCPUs (AMD EPYC).", "Our DFT code, r²SCAN single point with band energies, 3 runs (18 atoms, spin-polarised): from 17 s (48 k-points, bands at 18 k-points) to 41 s (144 k-points, bands at 198 k-points) on 16 vCPUs, summing to 81 s.", "Our DFT code, r²SCAN+SOC single point with band energies, 2 runs (18 atoms, 48 k-points): 24 s (bands at 18 k-points) and 24 s (with a search for the band edges over many further k-points) on 16 vCPUs (AMD EPYC).", "Together these used 83 vCPU-minutes and 3 s of an H100."]}}